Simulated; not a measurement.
{"formula": "HfRhSb", "space_group": "F-43m", "property": "surface energy and band edges", "of": {"face": "(1 1 1)", "terminations": ["Sb, with Rh at 0.90 Å beneath it as cut", "Hf, with Rh at 0.90 Å beneath it as cut"]}, "method": {"name": "r²SCAN on a slab, with HSE06 for the band edges that are marked so", "program": "dft", "known_error": "In our tests on ten faces, ionisation energies were on average 0.4 eV off in HSE06 and 0.8 in r²SCAN, and up to 1.1 and 1.7 too low (MgO), and seven faces' affinities 0.3 and 0.4 eV off on average, and up to 0.9 and 1.2; the surface energy is untested."}, "notes": ["The band edges given are the crystal's own.", "The surface stress is rough: in our test on one face of a metal, it went from 0.8 to 1.9 N/m with the mesh and the thickness.", "The cut breaks 17.7 Hf–Sb (3.13 Å), 5.9 Hf–Rh (2.71 Å) and 5.9 Rh–Sb (2.71 Å) bonds per nm², for the two new faces together.", "The slab's two sides differ, so its energy and stress are their means, and any pair of numbers is in the order of the terminations.", "The slab is bare and stoichiometric. A learned potential (PET-OMat) chose its cut and starting positions, from which r²SCAN relaxed it, with its middle held. A reconstruction may have been missed.", "The values leave out spin–orbit coupling.", "The remaining notes are on the crystal's structure and ground state.", "The gap in r²SCAN is typically 20 to 30% too narrow, by our tests."], "caution": "Some of these results are doubtful; see the notes after them.", "structure": {"cell": {"a": 6.265}, "sites": [["Hf", "4a", 0, 0, 0], ["Rh", "4c", 0.25, 0.25, 0.25], ["Sb", "4b", 0.5, 0.5, 0.5]], "relaxed_in": "r²SCAN", "starting_structure": "a calculated one from the Open Quantum Materials Database", "slab": {"atoms": 18, "thickness_A": 21.7, "surface_cell": {"a": 4.43, "b": 4.43, "gamma": 120.0}}}, "values": {"mean_surface_energy_J_per_m2": 1.91, "ionisation_energy_eV": [4.9, 3.82], "electron_affinity_eV": [3.66, 2.58], "ionisation_energy_hse06_eV": [4.91, 3.99], "electron_affinity_hse06_eV": [3.44, 2.53], "work_function_eV": [4.75, 3.66], "mean_tensile_surface_stress_averaged_over_directions_N_per_m": 0.8, "outer_atoms_move_out_from_slab_middle_A": [{"Sb": -0.18}, {"Hf": -0.07}]}, "ground_state": {"method": "r²SCAN", "program": "dft", "energy_above_hull_meV_per_atom": 0, "magnetic_order": "none"}, "notes_on_the_results": {"notes": ["The slab has no gap, because its faces have states of their own or charge passes between them. Moments or a larger reconstruction could open a gap and lower the energy.", "The band edges in HSE06 rest on its gap for the crystal, of 1.47 eV. In our tests on eight semiconductors of Ru or Ir, HSE06's gaps were 0.3 eV wider than measured on average, and r²SCAN's were the nearer in six.", "HSE06 was run on a mesh that is coarse for a slab with no gap, so its band edges are less sure.", "The remaining notes are on the crystal's structure and ground state.", "Learned potentials relaxed some other structures of this formula and put them higher, and DFT didn't calculate them, so one may still be lower."]}, "run_times": {"this_property": ["The learned potential PET-OMat, first guess at the structure, which DFT may not use (3 atoms): 9 s on 4 vCPUs (AMD EPYC).", "The learned potential PET-OMat, screening and relaxations of candidate slabs, 3 runs (at most 128 atoms): from 24 s (1 face) to 61 s (7 faces) on 16 vCPUs (Intel Xeon), summing to 1.9 min.", "r²SCAN relaxation in a fixed cell, 9 runs (cell with vacuum): from 16 s (12 atoms, 81 k-points, 5 steps) to 78 s (42 atoms, 36 k-points, 4 steps) on 16 vCPUs, summing to 5.5 min.", "r²SCAN relaxation in a fixed cell, 2 runs (16 k-points, cell with vacuum, 5 steps): 21 s (12 atoms) and 46 s (15 atoms) on 4 vCPUs (AMD EPYC).", "r²SCAN single point, 14 runs: from 8 s (3 atoms, 175 k-points) to 84 s (6 atoms, 1,701 k-points) on 4 vCPUs (AMD EPYC), summing to 8.8 min.", "r²SCAN single point, 8 runs (cell with vacuum): from 23 s (30 atoms, 35 k-points) to 1.9 min (42 atoms, 81 k-points) on 16 vCPUs (AMD EPYC), summing to 7.0 min.", "r²SCAN single point with band energies, 2 runs (cell with vacuum): 56 s (30 atoms, 35 k-points, bands at 26 k-points) and 2.2 min (42 atoms, 81 k-points, bands at 16 k-points) on 16 vCPUs (AMD EPYC).", "r²SCAN single point with band energies, 2 runs (3 atoms, bands at 1 k-point): 5 s (5×5×5 k-mesh) and 6 s (6×6×6 k-mesh) on 4 vCPUs (AMD EPYC).", "HSE06 single point with band energies (3 atoms, 6×6×6 k-mesh, bands at 1 k-point): 14 s on 16 vCPUs (AMD EPYC).", "HSE06 single point, 4 runs (cell with vacuum): from 37 s (12 atoms, 25 k-points) to 5.1 min (30 atoms, 16 k-points) on 16 vCPUs (AMD EPYC), summing to 8.1 min.", "Together these used 7.6 vCPU-hours.", "These runs were for 4 cuts of its faces together."]}}